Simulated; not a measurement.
{"material": "amorphous SiO₂/largely crystalline HfO₂ with an oxide layer of 75% Sr and 25% Ca", "family": "dipole layers between amorphous silica and largely crystalline hafnia", "design": {"dopant": "Sr", "codopant": "Ca", "share": 25}, "added_cations_1e14_per_cm2": {"Ca": 1.81, "Sr": 5.44}, "method": "Learned potentials made this structure. NEP89 quenched the two films, and PET-MAD relaxed them, and then, with every mass set to 25 u, melted the middle of the stack at 5000 K, held it at 3200 K for 4.5 ps, cooled it to 1400 K in 9 ps and then to 100 K, and relaxed it. r²SCAN at 500 eV (PAW, Γ point, dipole correction) then relaxed it for up to 12 steps, towards 0.12 eV/Å. Atoms tagged 0 stayed where the potentials put them, and those tagged 2 moved as one body. The undoped stacks' and crystalline oxides' values were calculated beforehand in the DFT code, with the same PAW files. A threshold shift is the vacuum step of a blank, which is the same stack with a layer of HfO₂, less this stack's.", "check_against_measurements": "This method missed its check: for six elements, differences between mean shifts were 0.32 V off, where 0.25 was allowed and predicting no change gives 0.44. That supports a large change's direction, and not its size. The other quantities are unchecked. No measured shift was compared for Ca. Measured with Sr alone, in other stacks: the most negative of five caps of unknown dose (Kirsch et al., Applied Physics Letters, 2008), whose shifts were 0.25 to 0.6 V in size (Sivasubramani et al., VLSI Symposium 2007).", "limits": "There is no silicon channel, gate metal or fixed charge, and the layer was put at the interface by hand. The potentials have no explicit long-range electrostatics. PET-MAD's energies favour large dipoles more than r²SCAN's do, so it probably exaggerates differences between layers. The slab's free faces can set its gap. The melt's height is fixed by an assumed volume for each oxide, which the added thickness mostly repeats.", "note": "This is one small glass. Its step scatters from glass to glass by 0.6 to 1.2 V, depending on the layer, so only the mean of many is a prediction. A state's shares are as the DFT code divides it among the atoms, and another division would give other shares.", "zero_of_the_shifts": "The blank only adds HfO₂ to HfO₂, which should shift nothing, yet its vacuum step lies 0.26 ± 0.05 V from that of the stack with no layer, for an unknown cause. So the zero of these shifts is unsure by about that much, and those from the blank were mostly more negative than the measured ones.", "threshold_shift_of_all_cells_V": {"mean": -1.085, "standard_error": 0.088, "cells": 127, "mean_from_the_stack_with_no_layer": -0.816}, "r2SCAN": {"vacuum_step_hafnia_less_silica_eV": 0.452, "slab_gap_eV": 3.47, "highest_filled_state_shares": {"O": 0.93, "Si": 0.0, "Hf": 0.04, "Sr": 0.01, "Ca": 0.01}, "lowest_empty_state_shares": {"O": 0.63, "Si": 0.34, "Hf": 0.0, "Sr": 0.02, "Ca": 0.01}, "threshold_shift_V": -2.071, "largest_force_left_eV_per_angstrom": 1.166, "dopants": {"Ca": {"effective_coordination_number": 4.2, "oxygen_bond_angstrom": 2.304, "share_of_its_oxygens_on_Si": 0.9, "share_of_its_oxygens_on_Hf": 0.2}, "Sr": {"effective_coordination_number": 5.44, "oxygen_bond_angstrom": 2.544, "share_of_its_oxygens_on_Si": 0.6, "share_of_its_oxygens_on_Hf": 0.56}}, "Si_O_Si_bridges": 42, "oxygens_on_one_Si": 12, "O_O_bonds": 0}, "structure_from_the_learned_potentials": {"cell_angstrom": [10.5, 10.5, 29.0], "elements": "O O O O O O Si Si O Si Si O Si Si O O O Si O O O O O Si O Si O O O O O O Si O O Si Si Si O Si O O O O Si O O O Si O O Si Si Si O Si O O O Si O Si O O O Si O O O Si O O O Hf O Hf O O Hf O O O O O Hf Hf O O O O O O Hf O Hf O O O O Hf O O O O O O Hf Hf Hf Hf O O Hf O O O Hf Hf O O O Hf O O O Hf Hf Hf O Hf O O O Hf Hf O O Hf O O O O O Hf O Sr O O Sr O Sr O O Sr Sr Ca O Ca Sr O", "tags": "0100101101011100000011111000011001011101100101010000111000100011111111112112211222121222121121121111222111121211222221222121222221211211121121111111111111111111", "positions_angstrom": [[6.141, 8.973, 7.485], [10.325, 3.776, 12.012], [9.391, 1.949, 9.244], [10.166, 5.298, 6.438], [0.974, 7.748, 10.034], [6.963, 2.756, 8.597], [8.341, 3.203, 9.332], [2.525, 0.714, 11.966], [1.742, 6.793, 5.666], [3.951, 8.672, 10.719], [8.683, 5.002, 7.045], [8.902, 0.226, 11.312], [8.773, 3.744, 12.3], [4.494, 7.616, 13.595], [5.403, 3.307, 6.639], [3.148, 7.397, 7.843], [1.824, 9.548, 8.168], [3.17, 6.574, 6.439], [3.683, 3.306, 8.617], [4.172, 9.455, 9.234], [6.79, 9.367, 16.459], [8.121, 2.756, 13.342], [9.097, 6.982, 10.911], [3.286, 3.378, 10.219], [4.039, 7.058, 10.28], [0.199, 6.823, 6.189], [8.494, 9.266, 6.761], [4.538, 7.1, 5.71], [6.724, 8.22, 5.189], [5.455, 8.458, 14.622], [2.156, 4.178, 13.226], [7.877, 6.436, 6.823], [0.592, 8.653, 8.755], [1.925, 4.202, 10.525], [10.077, 9.801, 9.238], [9.043, 0.412, 9.692], [0.107, 7.424, 11.363], [5.228, 4.923, 15.114], [7.638, 0.006, 8.999], [7.793, 6.642, 11.846], [7.567, 7.787, 12.896], [3.407, 5.007, 6.69], [8.854, 4.558, 8.618], [0.837, 6.181, 12.11], [5.357, 8.448, 6.128], [8.13, 5.238, 12.66], [4.016, 9.436, 6.47], [2.998, 7.655, 14.203], [8.147, 7.855, 5.979], [7.968, 3.675, 6.359], [6.979, 1.038, 6.652], [7.304, 10.127, 7.472], [5.445, 9.79, 15.653], [5.095, 5.832, 10.075], [5.782, 0.617, 14.827], [4.506, 4.257, 7.606], [0.11, 7.644, 7.591], [5.345, 5.358, 8.519], [5.017, 6.03, 13.768], [3.329, 9.028, 7.918], [9.567, 7.525, 5.211], [6.842, 2.643, 6.987], [7.948, 3.456, 10.876], [0.893, 0.792, 11.789], [5.463, 3.504, 14.425], [10.172, 10.392, 12.377], [4.507, 4.416, 10.787], [4.806, 8.422, 12.15], [6.482, 6.154, 10.89], [1.263, 4.568, 11.994], [0.071, 8.779, 12.278], [9.61, 0.183, 13.828], [10.451, 3.778, 23.809], [3.487, 9.556, 18.549], [0.058, 8.018, 19.607], [10.449, 10.469, 22.283], [5.2, 9.35, 21.996], [6.996, 5.476, 20.098], [5.22, 6.955, 19.791], [5.199, 6.628, 21.797], [5.2, 4.099, 21.987], [6.948, 3.779, 23.806], [6.944, 2.834, 19.867], [8.699, 9.354, 21.991], [5.225, 1.726, 19.691], [6.949, 5.217, 22.277], [10.452, 6.585, 23.749], [10.447, 1.335, 23.76], [10.433, 2.784, 19.632], [1.698, 9.349, 21.992], [10.463, 5.509, 20.05], [3.358, 5.456, 20.13], [1.699, 7.876, 23.38], [3.402, 0.282, 20.157], [3.441, 4.197, 18.477], [8.7, 4.104, 21.994], [8.764, 0.286, 18.072], [0.024, 8.873, 16.238], [8.68, 5.563, 18.055], [6.968, 9.489, 18.542], [5.207, 1.378, 21.799], [8.699, 6.631, 21.794], [3.446, 9.025, 23.811], [7.02, 0.292, 20.144], [3.45, 8.045, 20.042], [10.439, 0.295, 20.112], [6.905, 4.304, 18.41], [1.699, 2.63, 23.385], [8.772, 6.852, 19.65], [5.199, 7.878, 23.383], [3.911, 9.779, 16.267], [1.865, 2.945, 17.973], [10.452, 5.215, 22.277], [3.45, 6.582, 23.752], [1.704, 6.626, 21.794], [10.448, 9.026, 23.808], [3.449, 10.463, 22.282], [10.419, 9.426, 18.115], [6.949, 6.585, 23.752], [6.95, 9.027, 23.809], [8.7, 1.383, 21.8], [1.651, 1.602, 19.611], [1.701, 4.097, 21.99], [8.581, 8.237, 18.108], [3.451, 3.776, 23.808], [3.45, 5.215, 22.278], [8.699, 7.881, 23.379], [5.201, 2.631, 23.382], [3.452, 1.334, 23.752], [8.722, 1.638, 19.61], [1.696, 1.376, 21.802], [2.177, 8.097, 17.897], [5.108, 5.61, 18.31], [6.95, 10.469, 22.284], [10.437, 4.206, 18.12], [1.735, 5.492, 17.995], [3.802, 4.774, 15.952], [8.7, 2.631, 23.386], [1.692, 0.17, 18.122], [8.504, 3.011, 17.921], [6.954, 1.336, 23.76], [5.177, 3.093, 17.993], [3.46, 2.775, 19.927], [1.754, 6.858, 19.584], [5.233, 0.339, 18.279], [3.89, 2.026, 15.415], [6.99, 8.011, 20.002], [10.388, 3.989, 16.147], [4.039, 7.125, 16.606], [2.86, 9.725, 11.305], [8.907, 2.091, 15.589], [3.248, 1.944, 11.029], [5.2, 8.33, 18.264], [7.128, 10.109, 13.078], [1.556, 5.35, 15.163], [1.786, 9.482, 14.993], [2.866, 0.705, 13.528], [6.028, 3.973, 12.448], [8.174, 7.336, 15.902], [6.428, 5.511, 16.007]]}, "structure_after_r2SCAN": {"cell_angstrom": [10.5, 10.5, 29.0], "elements": "O O O O O O Si Si O Si Si O Si Si O O O Si O O O O O Si O Si O O O O O O Si O O Si Si Si O Si O O O O Si O O O Si O O Si Si Si O Si O O O Si O Si O O O Si O O O Si O O O Hf O Hf O O Hf O O O O O Hf Hf O O O O O O Hf O Hf O O O O Hf O O O O O O Hf Hf Hf Hf O O Hf O O O Hf Hf O O O Hf O O O Hf Hf Hf O Hf O O O Hf Hf O O Hf O O O O O Hf O Sr O O Sr O Sr O O Sr Sr Ca O Ca Sr O", "tags": "0100101101011100000011111000011001011101100101010000111000100011111111112112211222121222121121121111222111121211222221222121222221211211121121111111111111111111", "positions_angstrom": [[6.141, 8.973, 7.485], [10.254, 3.835, 11.972], [9.391, 1.949, 9.244], [10.166, 5.298, 6.438], [0.997, 7.71, 9.992], [6.963, 2.756, 8.597], [8.34, 3.2, 9.328], [2.584, 0.814, 11.725], [1.742, 6.793, 5.666], [4.067, 8.715, 10.709], [8.683, 5.002, 7.045], [8.961, 0.268, 11.29], [8.666, 3.847, 12.226], [4.58, 8.053, 13.48], [5.403, 3.307, 6.639], [3.148, 7.397, 7.843], [1.824, 9.548, 8.168], [3.17, 6.574, 6.439], [3.683, 3.306, 8.617], [4.172, 9.455, 9.234], [6.665, 10.737, 15.826], [8.052, 2.779, 13.24], [9.092, 7.075, 10.961], [3.379, 3.47, 10.223], [4.084, 7.083, 10.313], [0.199, 6.823, 6.189], [8.494, 9.266, 6.761], [4.538, 7.1, 5.71], [6.724, 8.22, 5.189], [5.41, 8.972, 14.563], [2.01, 4.276, 13.355], [7.877, 6.436, 6.823], [0.592, 8.653, 8.755], [1.989, 4.199, 10.643], [10.077, 9.801, 9.238], [9.044, 0.417, 9.676], [0.114, 7.477, 11.331], [5.198, 5.371, 14.981], [7.638, 0.006, 8.999], [7.784, 6.765, 11.941], [7.741, 7.886, 13.077], [3.407, 5.007, 6.69], [8.854, 4.558, 8.618], [0.843, 6.225, 12.108], [5.357, 8.448, 6.128], [8.109, 5.309, 12.649], [4.016, 9.436, 6.47], [3.006, 8.201, 13.899], [8.147, 7.855, 5.979], [7.968, 3.675, 6.359], [6.979, 1.038, 6.652], [7.304, 10.127, 7.472], [5.248, 10.616, 15.012], [5.187, 5.872, 10.122], [5.399, 1.06, 13.689], [4.506, 4.257, 7.606], [0.11, 7.644, 7.591], [5.345, 5.358, 8.519], [5.079, 6.537, 13.776], [3.329, 9.028, 7.918], [9.567, 7.525, 5.211], [6.842, 2.643, 6.987], [7.869, 3.47, 10.834], [1.026, 0.825, 11.193], [5.11, 3.909, 14.3], [10.423, 10.528, 12.092], [4.615, 4.442, 10.807], [5.062, 8.618, 11.998], [6.559, 6.364, 10.844], [1.196, 4.581, 12.037], [0.194, 8.875, 12.177], [10.259, 0.535, 13.588], [10.354, 4.889, 23.359], [3.388, 10.654, 18.049], [-0.095, 9.094, 19.181], [10.352, 11.579, 21.833], [5.103, 10.461, 21.546], [6.861, 6.618, 19.689], [5.163, 8.06, 19.326], [5.102, 7.739, 21.347], [5.103, 5.209, 21.537], [6.851, 4.89, 23.356], [6.861, 3.87, 19.508], [8.602, 10.464, 21.541], [5.123, 2.788, 19.261], [6.853, 6.328, 21.827], [10.355, 7.695, 23.299], [10.35, 2.446, 23.31], [10.379, 3.875, 19.333], [1.602, 10.459, 21.542], [10.406, 6.61, 19.594], [3.262, 6.554, 19.687], [1.602, 8.987, 22.93], [3.269, 1.328, 19.682], [3.359, 5.238, 18.09], [8.604, 5.214, 21.544], [8.729, 1.391, 17.546], [-0.203, 9.471, 15.879], [8.558, 6.637, 17.758], [6.839, 10.599, 17.968], [5.11, 2.488, 21.349], [8.603, 7.742, 21.344], [3.35, 10.135, 23.361], [6.943, 1.346, 19.625], [3.372, 9.124, 19.488], [10.356, 1.352, 19.645], [6.792, 5.334, 18.052], [1.603, 3.74, 22.935], [8.598, 8.008, 19.241], [5.102, 8.988, 22.933], [3.777, 10.754, 15.752], [1.681, 4.073, 17.522], [10.355, 6.326, 21.827], [3.353, 7.692, 23.302], [1.607, 7.736, 21.344], [10.351, 10.136, 23.358], [3.353, 11.573, 21.832], [10.337, 10.368, 17.631], [6.852, 7.696, 23.302], [6.853, 10.137, 23.359], [8.604, 2.494, 21.35], [1.539, 2.659, 19.154], [1.605, 5.207, 21.54], [8.403, 9.296, 17.606], [3.354, 4.887, 23.358], [3.354, 6.325, 21.828], [8.602, 8.992, 22.929], [5.104, 3.742, 22.932], [3.355, 2.445, 23.302], [8.654, 2.681, 19.217], [1.599, 2.487, 21.352], [1.916, 9.279, 17.46], [5.05, 6.698, 17.858], [6.853, 11.579, 21.834], [10.362, 5.332, 17.855], [1.71, 6.635, 17.552], [3.744, 5.565, 15.782], [8.603, 3.741, 22.936], [1.578, 1.312, 17.539], [8.52, 4.118, 17.702], [6.857, 2.447, 23.31], [5.09, 4.15, 17.718], [3.303, 3.81, 19.49], [1.647, 7.957, 19.172], [5.088, 1.43, 17.801], [3.248, 2.68, 15.151], [6.864, 9.172, 19.534], [10.094, 5.352, 15.821], [3.762, 8.009, 16.328], [2.984, 9.766, 11.324], [8.734, 3.26, 15.569], [3.48, 2.001, 10.938], [5.123, 9.401, 17.704], [7.737, 10.437, 13.463], [1.548, 6.129, 14.81], [1.541, 10.047, 14.674], [2.601, 1.09, 13.28], [5.845, 2.964, 12.556], [8.34, 7.659, 15.596], [6.586, 5.631, 15.821]]}, "run_times": ["melt and quench of 2 cells with the learned potential PET-MAD, 64 runs (160 atoms): 2,532 to 5,174 s each on 4 vCPUs (AMD EPYC, Intel Xeon).", "r²SCAN relaxation, 127 runs (160 atoms): 103 to 1,049 s each on 16 vCPUs (AMD EPYC, Intel Xeon).", "HSE06 single point, 4 runs (160 atoms): 415 to 643 s each on 16 vCPUs (AMD EPYC)."]}